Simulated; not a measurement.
{"formula": "Au2GaTa2Se4", "space_group": "P3m1", "property": "Bader charges", "method": {"name": "r²SCAN+rVV10, with Bader's analysis of the density", "program": "our DFT code", "known_error": "In our tests on over 100 crystals, our DFT code's and VASP's mean charges of an element differed by 0.01 e in the median, and by about 0.3 e at most, in perchlorates, where our DFT code's match a calculation with all the electrons."}, "notes": ["Sites are numbered by element in the order of the structure's list, and are given only where an element's atoms differ by 0.05 e or more.", "A Bader charge is not an oxidation state: in a salt it's usually smaller, and in an alloy it also counts how the atoms share the space.", "Our own script averages the atoms' charges, and gives any maximum of the density on a bond between two like atoms of a non-metal or metalloid to those atoms.", "Electrons between the atoms, as in an electride, count as an atom's unless the density has a maximum there.", "The values leave out spin–orbit coupling.", "The remaining notes are on the crystal's structure and ground state.", "The magnetic orders were compared without spin–orbit coupling, which is strong on Ta, and can change which is lowest."], "caution": "The crystal's structure or ground state is in some doubt; see the notes after the results.", "values": {"mean_charges_e": {"Au": -0.34, "Ga": 0.83, "Ta": 1.57, "Se": -0.82}, "charges_of_unlike_sites_e": {"Se1": -0.81, "Se2": -0.81, "Se3": -0.81, "Se4": -0.86}, "mean_basin_volumes_Å3": {"Au": 24.2, "Ga": 12.5, "Ta": 13.9, "Se": 24.7}}, "structure": {"cell": {"a": 3.419, "c": 18.513}, "sites": [["Au", "1a", 0, 0, 0], ["Au", "1a", 0, 0, 0.1812], ["Ga", "1b", "1/3", "2/3", 0.0899], ["Ta", "1a", 0, 0, 0.7612], ["Ta", "1b", "1/3", "2/3", 0.4122], ["Se", "1a", 0, 0, 0.3223], ["Se", "1a", 0, 0, 0.5016], ["Se", "1b", "1/3", "2/3", 0.671], ["Se", "1b", "1/3", "2/3", 0.8524]], "relaxed_in": "r²SCAN+rVV10", "starting_structure": "a calculated one from the Alexandria database"}, "ground_state": {"method": "r²SCAN+rVV10", "program": "our DFT code", "energy_above_hull_meV_per_atom": 99, "magnetic_order": "antiferromagnetic", "kind_of_order_is_decided_in_this_method": false}, "notes_on_the_results": {"notes": ["The remaining notes are on the crystal's structure and ground state.", "The magnetic order is undecided, since the lowest states are too close to rank with confidence. DFT often gives a metal weak moments that the real one lacks, so this one's may not be real.", "Spin–orbit coupling takes the ground state's largest spin moment from 0.34 to 0.23 μB."]}, "run_times": {"this_property": ["Our DFT code, r²SCAN+rVV10 single point with Bader charges, with its SCF unconverged (18 atoms, 450 k-points, spin-polarised): 16 min on 16 vCPUs (Intel Xeon).", "Our DFT code, r²SCAN+rVV10 single point with Bader charges (18 atoms, 450 k-points, spin-polarised): 13 min on 32 vCPUs (Intel Xeon).", "Together these used 11 vCPU-hours."]}}